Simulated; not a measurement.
{"formula": "YPdSb2", "space_group": "P4/nmm", "property": "optical response and colour of a metal", "method": {"name": "r²SCAN", "program": "dft", "known_error": "In our tests on 21 metals, its reflectance near 633 nm missed the measured one by 4 percentage points in the median, but by 19 to 28 in copper, TiN and AuAl₂, and in an earlier test by 38 in VN."}, "notes": ["The spectrum is that of independent particles, without local fields or spin–orbit coupling. The free electrons' damping isn't calculated, but taken as 0.1 eV. The transitions between bands are smeared by 0.1 eV, and their lifetimes, which would smooth peaks and dips, are left out.", "A reflectance is a flat surface's at normal incidence, and the colour is that of its mirror reflection in daylight. They and ε are means over polarisations. The film is free-standing and has that mean ε, and the sunlight is AM1.5G. The sphere is far smaller than the wavelength, and a value for a range is a mean over photon energy. The dip is the lowest clear local minimum from 390 to 750 nm, and its place is only rough.", "The lowest plasmon is taken as the first energy at which ε₁ rises through zero with an ε₂ under 2, or under 5 if that zero is sharp. The strongest peak of energy loss can lie far higher. Over 8 eV ε₁ often grazes zero, so the plasmon can be many eV wide, and another zero could have counted. Its energy hasn't been tested against measurement."], "values": {"unscreened_plasma_energy_of_free_electrons_eV": 4.63, "least_unscreened_plasma_energy_over_polarisations_eV": 2.91, "polarisation_of_plasmon_and_onset": "across c", "lowest_plasmon_eV": 14.9, "interband_onset_eV": null, "reflectance_percent": {"450 nm": 48, "550 nm": 42, "633 nm": 56, "650 nm": 58}, "permittivity_at_633_nm": {"ε1": -5.0, "ε2": 9.6}, "dip_in_reflectance": {"wavelength_nm": 530, "reflectance_percent": 41}, "interband_ε2": {"0.5 eV": 97, "0.75 eV": 48, "1 eV": 33, "1.25 eV": 24, "1.5 eV": 15, "2 eV": 9.2, "3 eV": 12, "5 eV": 7.1}, "plasmonic_quality_−ε1/ε2_at_633_nm": 0.52, "colour_CIELAB": {"L*": 73, "a*": 11, "b*": -3, "C*": 11}, "sunlight_absorbed_by_an_opaque_piece_percent": 37, "daylight_through_a_10_nm_film_percent": 40, "width_of_hyperbolic_range_eV": 0.0, "absorption_of_a_small_sphere_in_water_um2_per_um3": {"400 to 700 nm": 20, "700 to 1350 nm": 5.4}, "mean_interband_ε2_from_800_to_2500_nm": 38}, "structure": {"origin_choice": 2, "cell": {"a": 4.426, "c": 9.611}, "sites": [["Y", "2c", 0.25, 0.25, 0.2486], ["Pd", "2a", 0.75, 0.25, 0], ["Sb", "2b", 0.75, 0.25, 0.5], ["Sb", "2c", 0.25, 0.25, 0.8407]], "relaxed_in": "r²SCAN", "starting_structure": "a calculated one from the Alexandria database"}, "ground_state": {"method": "r²SCAN", "program": "dft", "energy_above_hull_meV_per_atom": 73, "magnetic_order": "none"}, "notes_on_the_results": {"notes": ["The free electrons' plasma energy is 4.63 eV (5.3 across c and 2.9 along c). The plasmon is given for light polarised across c, where the crystal conducts best. That polarisation's ε₁ first rises through zero at 2.31 eV, but with an ε₂ of 9.9 that is too damped to count as a plasmon. The lowest zero that is sharp, or has little loss, is the plasmon at 14.90 eV.", "Up to 8 eV, the mean ε₂ of the transitions between bands has a local peak of 14 at 2.7 eV. For light polarised across c, the ε₂ of the transitions between bands is already over 1 at 0.3 eV, the lowest energy that is looked at, so no onset is given. A clear window, in which it stays under 1 just above the plasmon, is looked for only where the plasmon lies under 5 eV.", "At 633 nm, by axis, ε is −7.4 + 9.5i across c and −0.09 + 9.9i along c. Depending on the polarisation, it reflects 62% across c and 42% along c, a contrast of 20 points.", "Between 0.5 and 5 eV, a small sphere of it in water absorbs with its most prominent peak at 2.15 eV, where its cross-section for each volume is 23 μm² per μm³ and ε is −3.3 + 9.1i for the polarisation that absorbs most. By 5 eV that cross-section has risen further, to 58. The sphere's plasmon needs ε₁ near −3.5 and a small ε₂.", "From 2.70 eV to 4.33 eV, ε₁ is negative for one polarisation and positive for another, and that is the widest of several such stretches. But to count as hyperbolic it has to be larger in size than ε₂ in both, and no such range is 0.05 eV wide. Within that stretch it comes nearest at 4.00 eV, where ε is −2.6 + 7.1i across c and 3.0 + 9.6i along c."]}, "run_times": {"this_property": ["r²SCAN single point with independent-particle optics (8 atoms, 294 k-points, 147-point k-mesh for the optics, 134 bands, k·p interpolation between the k-points): 65 s on 4 vCPUs (AMD EPYC)."]}}